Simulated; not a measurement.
{"step": "SiI3N(CH3)2* → SiI2N(CH3)2* + I*", "face": "HfSi(210)", "about": "Part of a network of reactions for the thermal atomic layer deposition of HfSi on itself. The slab was cut from the crystal at rev-vdW-DF2's lattice (a = 6.878, b = 3.778, c = 5.234 Å), and is 6.0 Å thick, with its lowest 42% of atoms held and Si outermost. In rev-vdW-DF2 it had the lowest surface energy of 39 endings of 9 low-index faces that aren't polar, each in its smallest cell, at chemical potentials midway between those of the film's equilibria with its two neighbouring solids. In rev-vdW-DF2's tests of this slab with Cl, CO and an adatom, a finer k-mesh than the energies' moved an energy of adsorption by up to 0.004 eV (0.2%), a wider cell (where the site was the same) by 0.009 eV (0.5%), and more held layers by 0.07 eV (4.1%), where the percentages are of those energies' mean size.", "method": "Plane-wave PAW DFT in our DFT code. rev-vdW-DF2 made the structures and vibrations, from starts that learned potentials proposed, and r²SCAN+rVV10, optB88-vdW and RPBE are single points on those structures. optB88-vdW is close kin to rev-vdW-DF2, so their agreement shows little, and RPBE has no dispersion, so it binds large fragments too weakly. A star marks what is adsorbed. Each fragment is alone in its cell on a clean face, where a film that grows is crowded and rough. Energies are electronic, with no zero-point energy unless they say so. The slab is Hf24Si24, with its lowest 20 atoms held, in a cell of 1.07 nm² by 25 Å, with a dipole correction. Its k-mesh is 2×2 shifted for structures and 3×3 for energies, which are extrapolated from a Gaussian smearing of 0.2 eV. Each energy had a search for lower electronic states. rev-vdW-DF2's also tested for a magnet, and the other methods have spin only where it found one. Wavenumbers are with the slab held still, so by the reduced mass the stretch of a bond to one of its atoms is too low, by up to about half where that atom is much the lighter. Reactants and products are each at their lowest found, and apart, from runs that aren't among those timed here. For a metal complex that any cycle doses, a whole silane, H2, O2, O3 and N2O, that is only among the forms in which it lands from the gas. Free molecules and solids were relaxed in rev-vdW-DF2 too, in cells and meshes of their own, and each method has one cutoff for them and the slab. Atoms count as bonded within 1.22 times the sum of their covalent radii plus 0.1 Å, and hollows of different stacking aren't told apart.", "search": "The learned potential PET-MAD began 18 scans and 40 guesses with the bonds half made, and refined the lowest, which it also tried at 24 other places. Another learned potential climbed from 32 copies of the lowest tops. DFT tried 2 of the lowest paths, and a lower one may exist. Moves between sites and conformers are taken to be faster than the step. One calculator jumped between all these structures, which is the likely cause of any warning on its trajectory's energy.", "known_errors": ["Against 15 barriers of small molecules on Ru, Rh, Ir and NiAl, derived from measurements (three are those of functionals that match molecular beams, one of them RPBE), the mean absolute error was 0.41 eV (46% of the mean size) in rev-vdW-DF2, 0.50 (55%) in r²SCAN+rVV10, 0.35 (39%) in optB88-vdW and 0.16 (18%) in RPBE. On average rev-vdW-DF2 put the 7 from the gas 0.56 eV (77%) too low, the 5 splittings on the surface 0.29 eV (31%) too low and the 3 recombinations 0.28 eV (22%) too high. In rev-vdW-DF2, 29 differences between them of over 0.2 eV (0.87 on average) were 58% off, and 86% had the right sign. So rev-vdW-DF2 missed our pass mark (0.2 eV and 25%, with differences under 50% off and 85% right in sign). RPBE met it. Trends between faces are barely tested. No measured case had a halogen, a precursor or a large ligand, or was on Mo or a silicide.", "A random 162 steps were searched again on PET-MAD alone, about three times as hard and from another seed. In rev-vdW-DF2 its top was over 0.1 eV lower (about 14% of a typical barrier) in 24, and that much higher in 11. Only 10 of the lower ones were converged saddles that lead to the products, and those were at most 0.5 eV lower.", "As a test of the program alone, VASP made r²SCAN+rVV10 single points on the same structures for 1099 steps of smaller fragments without spin. Its barriers differed from our DFT code's by a mean 0.004 eV (0.6% of their mean size), and by at most 0.03."], "outcome": "The top is a saddle that was converged on DFT's forces, with a negative curvature along its mode. DFT relaxations from its two sides gave the structures before and after it. Those could stop at 0.05 eV/Å, so either may be a shelf and no true minimum.", "top_above_the_reactants_eV": {"optB88-vdW": 0.11}, "top_above_the_free_molecule_eV": {"r²SCAN+rVV10": -2.34, "optB88-vdW": -2.47, "RPBE": -0.65, "signs": "agree"}, "reaction_energy_eV": {"rev-vdW-DF2": -1.11, "r²SCAN+rVV10": -1.15, "optB88-vdW": -1.16, "RPBE": -1.2, "range": "0.09 eV, 8% of their mean size (0.05 eV without RPBE)", "signs": "agree"}, "rates": {"about": "By transition-state theory, at kT/h over the highest in free energy of the top and the two sides, with no tunnelling, diffusion or count of equivalent paths. Where two fragments meet, a constant is per site, and is to be multiplied by both coverages. The adsorbate's atoms vibrate harmonically on a rigid slab, with imaginary modes and those under 50 cm⁻¹ raised to that, which understates the entropy of what is loosely bound.", "°C": [200, 300, 400], "forward": {"rev-vdW-DF2_zero_point_change_to_the_top_eV": -0.01, "rev-vdW-DF2_prefactor_over_the_top_at_300_°C_per_s": "4.3e+12", "log10_rate_constant_per_s": {"rev-vdW-DF2": [11.3, 11.6, 11.8], "r²SCAN+rVV10": [11.3, 11.6, 11.7], "optB88-vdW": [11.5, 11.7, 11.9], "RPBE": [11.3, 11.5, 11.7], "range": [0.2, 0.2, 0.2], "range_without_RPBE": [0.2, 0.1, 0.2]}}, "backward": {"rev-vdW-DF2_zero_point_change_to_the_top_eV": 0.0, "rev-vdW-DF2_prefactor_over_the_top_at_300_°C_per_s": "3.9e+12", "log10_rate_constant_per_s": {"rev-vdW-DF2": [-0.6, 1.7, 3.3], "r²SCAN+rVV10": [-1.1, 1.3, 3.0], "optB88-vdW": [-1.0, 1.4, 3.1], "RPBE": [-1.7, 0.8, 2.6], "range": [1.1, 0.9, 0.7], "range_without_RPBE": [0.5, 0.4, 0.3]}}, "from_the_gas": {"about": "Of an ideal gas that is trapped at every collision, and then either leaves or takes this step, on 15 sites a nm².", "collisions_per_site_and_s_at_10_Pa": [3800.0, 3400.0, 3200.0], "log10_chance_per_collision": {"rev-vdW-DF2": [0.0, 0.0, 0.0], "r²SCAN+rVV10": [0.0, 0.0, 0.0], "optB88-vdW": [0.0, 0.0, 0.0], "RPBE": [0.0, -0.2, -0.5], "range": [0.0, 0.2, 0.5], "range_without_RPBE": [0.0, 0.0, 0.0]}}}, "in_rev-vdW-DF2": {"apart": {"SiI3N(CH3)2*": "Si to 1 Si; I to 1 Hf (×2); I to 2 Hf", "SiI2N(CH3)2*": "Si to 1 Hf; I to 1 Hf (×2)", "I*": "I to 1 Hf"}, "along_the_path": {"before": {"parting_Si10–I12_Å": 2.73, "bonded": "Si to 1 Si; I to 1 Hf (×2); I to 2 Hf"}, "top": {"eV_against_the_top_on_the_structures_mesh": 0.0, "parting_Si10–I12_Å": 3.51, "bonded": "Si to 1 Si; I to 1 Hf (×2); I to 2 Hf"}, "after": {"eV_against_the_top_on_the_structures_mesh": -1.18, "parting_Si10–I12_Å": 5.86, "bonded": "Si to 2 Hf and 1 Si; I to 1 Hf (×2); I to 2 Hf"}}, "at_the_top": {"bonds_to_the_slab_Å": {"Si10–Si(s)": [2.41], "I11–Hf(s)": [3.08], "I12–Hf(s)": [2.83], "I13–Hf(s)": [3.15, 3.18]}, "own_bonds_Å": {"C1–N5": 1.46, "N5–C6": 1.45, "N5–Si10": 1.71, "Si10–I11": 2.67, "Si10–I13": 2.74}, "bader_charge_e": -0.96, "bader_charges_e": {"C1": 0.33, "N5": -1.47, "C6": 0.35, "Si10": 1.18, "I11": -0.41, "I12": -0.54, "I13": -0.47}, "work_function_eV": {"clean": 4.4, "with_it": 4.0}, "d_band_centre_of_the_bonded_atoms_when_clean_eV": 1.39, "largest_move_of_a_slab_atom_Å": 0.24, "wavenumbers_cm-1": "16i 23 30 34 41 44 59 71 76 78 86 107 116 158 181 186 191 283 352 377 664 968 1052 1068 1117 1147 1270 1394 1413 1420 1429 1440 1463 2883 2890 2935 2948 3001 3023", "structure_Å": "C1 0.00 0.00 3.77; H2 0.15 0.86 4.44; H3 -0.22 0.39 2.77; H4 -0.87 -0.58 4.12; N5 1.20 -0.83 3.75; C6 1.63 -1.28 5.06; H7 1.86 -0.41 5.70; H8 0.84 -1.88 5.55; H9 2.53 -1.90 4.99; Si10 1.81 -1.38 2.25; I11 4.26 -2.38 2.56; I12 2.82 1.98 2.50; I13 0.32 -3.67 1.96; Si(s) 1.09 -0.73 0.05; Hf(s) 5.07 -3.23 -0.29; Hf(s) 2.76 1.47 -0.29; Hf(s) 1.78 -3.51 -0.86; Hf(s) -1.19 -2.17 -0.35"}}, "notes": ["Past the top further bonds part, to give SiN(CH3)2* + 3 I*, so the path doesn't end at the equation's products, and any backward rate follows only from detailed balance."], "doubts": ["Some of these results are doubtful; see the notes after them."], "notes_on_the_results": {"doubts": ["On PET-MAD the molecule broke as it landed in 34 of 112 tries, so it probably also has a faster way to split than this one."]}, "run_times": ["a search for a fragment's poses with the learned potential PET-MAD (61 atoms): 1,168 s on 16 vCPUs (Intel Xeon).", "a search for a step's saddles with the learned potential PET-MAD (61 atoms): 1,073 s on 16 vCPUs (Intel Xeon).", "rev-vdW-DF2 search for a saddle and its ends in our DFT code, with the learned potential PET-MAD choosing the steps, 2 runs (61 atoms): 164 to 4,845 s each on 16 vCPUs (AMD EPYC).", "rev-vdW-DF2 relaxation of a slab in our DFT code (48 atoms): 69 s on 16 vCPUs (Intel Xeon).", "rev-vdW-DF2 single point on a slab in our DFT code, with a search for lower electronic states, 3 runs (48 to 61 atoms): 46 to 266 s each on 16 vCPUs (AMD EPYC).", "r²SCAN+rVV10 single point on a slab in our DFT code, with a search for lower electronic states, 2 runs (48 to 61 atoms): 94 to 149 s each on 16 vCPUs (AMD EPYC).", "optB88-vdW single point on a slab in our DFT code, with a search for lower electronic states, 2 runs (48 to 61 atoms): 50 to 55 s each on 16 vCPUs (AMD EPYC, Intel Xeon).", "RPBE single point on a slab in our DFT code, with a search for lower electronic states, 2 runs (48 to 61 atoms): 33 to 36 s each on 16 vCPUs (AMD EPYC).", "searches for saddles and their ends with a learned potential, and not DFT (61 atoms): 35 s on one shared H100.", "rev-vdW-DF2 force constants of an adsorbate by finite differences in our DFT code, 3 runs (61 atoms): 281 to 727 s each on 16 vCPUs (AMD EPYC, Intel Xeon)."]}